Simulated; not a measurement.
{"formula": "CoNb2Se6", "space_group": "C2/m", "property": "magnetic ground state among collinear orders", "method": {"name": "r²SCAN+rVV10", "program": "dft", "known_error": "On metals of V to Ni other than oxides and halides in our tests, it told rightly whether a magnet has a net moment or is an antiferromagnet in 82 of 96, made strong magnets' net moments 14% too large on average, and gave moments to 13 of 22 that have no magnetic order. Its competing phases and elements may have used any of our builds. Put on one zero, their energies agreed within 0.13 meV per atom in nine of ten, but about one magnetic run in fifty ended in another state."}, "notes": ["The moments are spins alone, and a site's is that within a sphere whose radius is about 0.4 of its atom's shortest bond.", "Plain r²SCAN's moments in the antiferromagnetic metals that we tested were about right where the measured ones are large, but 1 to 2 μB too high where those are about 2 μB or less. Plain r²SCAN also gives moments, small or large, to many metals that have no magnetic order.", "Without a U, r²SCAN+rVV10 can turn an insulating sulfide or selenide with moments into a metal, as r²SCAN did GaV₄S₈ in our tests, though most such metals had no gap in HSE06 either."], "caution": "Some of these results are doubtful; see the notes after them.", "values": {"magnetic_order": "antiferromagnetic", "kind_of_order_is_decided_in_this_method": false, "net_moment_μB_per_formula_unit": 0.0, "site_moments_μB": {"Co": [1.28, -1.28], "Nb": [0.18, -0.18]}, "list_of_orders": [{"order": "spins opposed in none of the Co–Co pairs at 3.39 Å, all at 6.55 Å and half at 9.44 Å", "energy_meV_per_magnetic_atom": -1.9}, {"order": "spins opposed in none of the Co–Co pairs at 3.39 Å, half at 6.55 Å and half at 9.44 Å", "energy_meV_per_magnetic_atom": -1.6}, {"order": "the ground state's order (spins opposed in none of the Co–Co pairs at 3.39 Å, all at 6.55 Å and none at 9.44 Å)", "energy_meV_per_magnetic_atom": -1.4}, {"order": "spins opposed in none of the Co–Co pairs at 3.39 Å, all at 6.55 Å and all at 9.44 Å", "energy_meV_per_magnetic_atom": -0.4}, {"order": "parallel spins", "energy_meV_per_magnetic_atom": 0}, {"order": "spins opposed in all of the Co–Co pairs at 3.39 Å, half at 6.55 Å and half at 9.44 Å", "energy_meV_per_magnetic_atom": 46}]}, "structure": {"cell": {"a": 12.656, "b": 3.387, "c": 10.391, "beta": 118.04}, "sites": [["Co", "2a", 0, 0, 0], ["Nb", "4i", 0.3232, 0, 0.7134], ["Se", "4i", 0.0014, 0, 0.2257], ["Se", "4i", 0.2076, 0, 0.1171], ["Se", "4i", 0.3415, 0, 0.4619]], "relaxed_in": "r²SCAN+rVV10", "starting_structure": "a calculated one from the Alexandria database"}, "ground_state": {"method": "r²SCAN+rVV10", "program": "dft", "energy_above_hull_meV_per_atom": 60}, "notes_on_the_results": {"notes": ["By their coarse meshes of k-points, the list's energies can be several meV off.", "The magnetic order is undecided, since the lowest states are too close to rank with confidence. One of them has a net moment of 0.7 μB per formula unit, and the values are for another. Spins are parallel out to 3.39 Å, and opposed in all of the Co–Co pairs at 6.55 Å and in none at 6.77 Å.", "This is the lowest state found from 18 collinear starts. The list's distances and energies, per Co, are from rougher runs with fewer k-points, on the structure relaxed from parallel spins. With the two compared states relaxed and with the full k-points, this state lies 1.1 meV per Co below parallel spins. The order that is lowest in the list ends 0.3 meV per Co above this one. The list leaves out further states, from −0.4 up."]}}